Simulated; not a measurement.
{"formula": "La8IrIn2", "space_group": "C2/m", "property": "relaxed structure and formation energy", "method": {"name": "r²SCAN", "program": "dft", "known_error": "On alloys and other crystals with few anions or none in our tests, it missed measured formation enthalpies by 0.05 eV per atom and volumes by 1.5% on average. Its competing phases and elements may have used any of our builds. Put on one zero, their energies agreed within 0.13 meV per atom in nine of ten, but about one magnetic run in fifty ended in another state."}, "notes": ["The values with spin–orbit coupling rest on a further run, with no atom moved. All the others leave it out.", "The hull is built from a list of measured and predicted phases of these elements, in the same method. Most of those were relaxed by a learned potential and then loosely by DFT, which in a few left the potential's cell as it was.", "In our tests the cohesive energies of 22 transition metals missed by 0.4 eV per atom on average, and a compound carries its elements' errors in proportion.", "The states at the Fermi level are averaged over about 0.1 eV.", "A label such as La1 counts that element's sites, in the structure's order.", "The formation energy is relative to double hcp La, fcc Ir and tetragonal In.", "Our list of phases has no other structure of this formula, so none was compared."], "values": {"formation_energy_eV_per_atom": -0.452, "energy_above_hull_meV_per_atom": 30, "cohesive_energy_eV_per_atom": 4.39, "band_gap_eV": 0.0, "states_at_fermi_level_per_eV_per_atom": 0.95, "unenhanced_sommerfeld_coefficient_mJ_per_K2_per_mol_of_atoms": 2.23, "density_g_per_cm3": 7.28, "volume_Å3_per_atom": 31.81, "magnetic_order": "none", "formation_energy_with_spin_orbit_eV_per_atom": -0.449, "band_gap_with_spin_orbit_eV": 0.0, "states_at_fermi_level_with_spin_orbit_per_eV_per_atom": 0.92, "dimensions_of_bonding": 3, "is_polar": false, "nearest_neighbours_Å": {"La–Ir": 2.77, "La–La": 3.14, "La–In": 3.42}, "neighbours": {"La1": "1 Ir at 2.77 Å, 7 La at 3.36 to 3.99 Å and 2 In at 3.50 Å", "La2": "1 Ir at 2.98 Å, 7 La at 3.24 to 3.84 Å and 3 In (2 at 3.42 and 1 at 3.50 Å)", "La3": "8 La at 3.24 to 4.13 Å and 4 In (1 at 3.42, 2 at 3.45 and 1 at 3.73 Å)", "La4": "8 La (3 at 3.14 to 3.36 and 5 at 3.79 to 4.13 Å), 2 Ir at 3.23 Å and 2 In at 3.53 and 3.81 Å", "Ir": "8 La (2 at 2.77, 2 at 2.98 and 4 at 3.23 Å)", "In": "11 La at 3.42 to 3.81 Å"}, "lowest_mixture_of_other_formulas": [{"formula": "La8IrIn3", "space_group": "P6_3mc", "share_of_atoms": 0.727, "formation_energy_eV_per_atom": -0.574, "structure_is_by_analogy": true}, {"formula": "La", "share_of_atoms": 0.151}, {"formula": "La3Ir", "space_group": "Pnma", "share_of_atoms": 0.121, "formation_energy_eV_per_atom": -0.535, "structure_is_from": "the Materials Project"}], "energy_above_that_mixture_meV_per_atom": 30}, "structure": {"cell": {"a": 18.751, "b": 5.645, "c": 7.044, "beta": 110.19}, "sites": [["La", "4i", 0.0936, 0, 0.4029], ["La", "4i", 0.1466, 0, 0.9225], ["La", "4i", 0.2883, 0, 0.7587], ["La", "4i", 0.4968, 0, 0.2196], ["Ir", "2a", 0, 0, 0], ["In", "4i", 0.3235, 0, 0.3131]], "relaxed_in": "r²SCAN", "before_relaxation": {"source": "a calculated one from the Alexandria database", "space_group": "C2/m", "cell": {"a": 18.6, "b": 5.647, "c": 7.074, "beta": 109.92}, "sites": [["La", "4i", 0.0948, 0, 0.407], ["La", "4i", 0.1462, 0, 0.9246], ["La", "4i", 0.2909, 0, 0.7544], ["La", "4i", 0.4964, 0, 0.2219], ["Ir", "2a", 0, 0, 0], ["In", "4i", 0.3227, 0, 0.3094]]}}, "notes_on_the_results": {"notes": ["DFT reaches this structure both by itself and after a learned potential has taken the relaxation's first steps. No distortion of lower symmetry was looked for, except any that an order of spins or orbitals brings, so the crystal may be unstable against one.", "No lower state came from starting with parallel or opposed spins. The first, coarse run had moments, which died in the relaxation."]}, "run_times": {"relaxation_and_ground_state": ["The learned potential PET-MAD, first guess at the structure, which DFT may not use (11 atoms): 11 s on 4 vCPUs (AMD EPYC).", "r²SCAN single point, 3 runs (11 atoms): from 18 s (100 k-points, light settings) to 39 s (36 k-points, spin-polarised) on 4 vCPUs (AMD EPYC), summing to 92 s.", "r²SCAN single point, 20 runs (11 atoms): from 11 s to 33 s (both of those: 100 k-points, spin-polarised, light settings) on 16 vCPUs (AMD EPYC), summing to 6.0 min.", "r²SCAN relaxation, 3 runs (11 atoms): from 18 s (48 k-points, 6 steps) to 1.7 min (120 k-points, spin-polarised, 12 steps) on 16 vCPUs (AMD EPYC), summing to 3.2 min.", "r²SCAN single point with band energies (11 atoms, 144 k-points, bands at 204 k-points): 37 s on 16 vCPUs (AMD EPYC).", "r²SCAN single point with density of states (11 atoms, 60 k-points, 480-point k-mesh for the density of states): 24 s on 16 vCPUs (AMD EPYC).", "r²SCAN+SOC single point with density of states (11 atoms, 60 k-points, 480-point k-mesh for the density of states): 99 s on 16 vCPUs (AMD EPYC).", "Together these used 3.3 vCPU-hours."]}}